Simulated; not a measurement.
{"formula": "ErZnAsO", "space_group": "P4/nmm", "property": "Bader charges", "method": {"name": "r²SCAN, with Bader's analysis of the density", "program": "our DFT code", "known_error": "In our tests on ten compounds of lanthanides with 4f in the core, our DFT code's charge on the lanthanide was 0.03 to 0.08 e higher than VASP's, and no other element's differed by more."}, "notes": ["A Bader charge is not an oxidation state: in a salt it's usually smaller, and in an alloy it also counts how the atoms share the space.", "Our own script averages the atoms' charges, and gives any maximum of the density on a bond between two like atoms of a non-metal or metalloid to those atoms.", "The remaining notes are on the crystal's structure and ground state.", "Er is calculated as trivalent, with its 4f electrons held in the core, so their moment and levels are left out. Its PAW file is pslibrary's, regenerated with an added f projector that was set by agreement with VASP.", "The gap in r²SCAN is typically 20 to 30% too narrow, by our tests."], "values": {"mean_charges_e": {"Er": 2.11, "Zn": 0.51, "As": -1.21, "O": -1.41}, "mean_basin_volumes_Å3": {"Er": 14.1, "Zn": 13.4, "As": 27.3, "O": 12.3}}, "structure": {"origin_choice": 2, "cell": {"a": 3.901, "c": 8.821}, "sites": [["Er", "2c", 0.25, 0.25, 0.3799], ["Zn", "2a", 0.75, 0.25, 0], ["As", "2c", 0.25, 0.25, 0.817], ["O", "2b", 0.75, 0.25, 0.5]], "relaxed_in": "r²SCAN", "starting_structure": "a calculated one from the Materials Project"}, "ground_state": {"method": "r²SCAN", "program": "our DFT code", "energy_above_hull_meV_per_atom": 0, "magnetic_order_without_4f_moments": "none"}, "run_times": {"this_property": ["Our DFT code, r²SCAN single point with Bader charges (8 atoms, 294 k-points): 12 s on 4 vCPUs (AMD EPYC)."]}}